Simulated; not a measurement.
{"material": "amorphous SiO₂/largely crystalline HfO₂ with an oxide layer of 75% Ag and 25% Sr", "family": "dipole layers between amorphous silica and largely crystalline hafnia", "design": {"dopant": "Ag", "codopant": "Sr", "share": 25}, "added_cations_1e14_per_cm2": {"Ag": 5.44, "Sr": 1.81}, "method": "Learned potentials made this structure. NEP89 quenched the two films, and PET-MAD relaxed them, and then, with every mass set to 25 u, melted the middle of the stack at 5000 K, held it at 3200 K for 4.5 ps, cooled it to 1400 K in 9 ps and then to 100 K, and relaxed it. r²SCAN at 500 eV (PAW, Γ point, dipole correction) then relaxed it for up to 12 steps, towards 0.12 eV/Å. Atoms tagged 0 stayed where the potentials put them, and those tagged 2 moved as one body. The undoped stacks' and crystalline oxides' values were calculated beforehand in the DFT code, with the same PAW files. A threshold shift is the vacuum step of a blank, which is the same stack with a layer of HfO₂, less this stack's.", "check_against_measurements": "This method missed its check: for six elements, differences between mean shifts were 0.32 V off, where 0.25 was allowed and predicting no change gives 0.44. That supports a large change's direction, and not its size. The other quantities are unchecked. No measured shift was compared for Ag. Measured with Sr alone, in other stacks: the most negative of five caps of unknown dose (Kirsch et al., Applied Physics Letters, 2008), whose shifts were 0.25 to 0.6 V in size (Sivasubramani et al., VLSI Symposium 2007).", "limits": "There is no silicon channel, gate metal or fixed charge, and the layer was put at the interface by hand. The potentials have no explicit long-range electrostatics. PET-MAD's energies favour large dipoles more than r²SCAN's do, so it probably exaggerates differences between layers. The slab's free faces can set its gap. The melt's height is fixed by an assumed volume for each oxide, which the added thickness mostly repeats.", "note": "This is one small glass. Its step scatters from glass to glass by 0.6 to 1.2 V, depending on the layer, so only the mean of many is a prediction. A state's shares are as the DFT code divides it among the atoms, and another division would give other shares.", "zero_of_the_shifts": "The blank only adds HfO₂ to HfO₂, which should shift nothing, yet its vacuum step lies 0.26 ± 0.05 V from that of the stack with no layer, for an unknown cause. So the zero of these shifts is unsure by about that much, and those from the blank were mostly more negative than the measured ones.", "threshold_shift_of_all_cells_V": {"mean": -1.051, "standard_error": 0.075, "cells": 123, "mean_from_the_stack_with_no_layer": -0.787}, "r2SCAN": {"vacuum_step_hafnia_less_silica_eV": -0.511, "slab_gap_eV": 2.277, "highest_filled_state_shares": {"Si": 0.0, "O": 0.78, "Hf": 0.05, "Sr": 0.0, "Ag": 0.17}, "lowest_empty_state_shares": {"Si": 0.02, "O": 0.38, "Hf": 0.05, "Sr": 0.01, "Ag": 0.56}, "threshold_shift_V": -1.33, "largest_force_left_eV_per_angstrom": 0.113, "dopants": {"Ag": {"effective_coordination_number": 3.0, "oxygen_bond_angstrom": 2.325, "share_of_its_oxygens_on_Si": 0.27, "share_of_its_oxygens_on_Hf": 0.87}, "Sr": {"effective_coordination_number": 4.76, "oxygen_bond_angstrom": 2.496, "share_of_its_oxygens_on_Si": 0.18, "share_of_its_oxygens_on_Hf": 0.91}}, "Si_O_Si_bridges": 44, "oxygens_on_one_Si": 8, "O_O_bonds": 0}, "structure_from_the_learned_potentials": {"cell_angstrom": [10.5, 10.5, 29.0], "elements": "Si O O O O Si Si O O O Si O Si O O Si Si O Si Si O O O O O O O Si O O Si O O O O O O O Si O Si Si O O Si O Si O O O O Si O O O O Si O O O Si O O Si O O Si O O Si Si Si O O O O Hf O O Hf Hf O O O O O Hf O O O O O Hf O O O Hf O O O O O O Hf O O Hf Hf Hf O O O O O Hf O O Hf Hf Hf O O Hf O O Hf O O O O Hf Hf O O Hf O Hf O Hf Hf O Hf Hf O O Sr O O Ag Ag Ag Ag O Sr O Ag Ag", "tags": "1111101001001000110101010100110100111100100110101001001000011110010110111121112112111211121211222122111121221212211111122222212121221122221222221111111111111", "positions_angstrom": [[6.069, 2.013, 14.875], [7.654, 8.444, 12.265], [2.532, 8.656, 11.605], [9.109, 6.773, 13.875], [4.648, 7.363, 12.446], [1.683, 9.349, 6.05], [9.476, 6.042, 9.703], [3.358, 4.165, 8.646], [4.925, 0.256, 5.807], [9.128, 6.584, 11.169], [9.61, 0.079, 6.234], [5.833, 0.377, 8.274], [3.558, 2.074, 11.576], [0.012, 7.313, 8.926], [5.95, 8.423, 5.478], [5.747, 9.278, 8.544], [8.829, 2.87, 9.949], [2.828, 3.454, 12.19], [7.364, 8.308, 6.322], [6.704, 2.038, 12.034], [2.105, 6.207, 7.893], [4.654, 5.206, 13.963], [8.967, 1.576, 6.056], [7.018, 2.451, 13.574], [4.511, 8.769, 7.599], [6.097, 9.117, 10.148], [7.072, 8.589, 7.905], [4.584, 9.181, 6.005], [8.828, 9.831, 10.434], [2.858, 0.767, 12.24], [1.116, 0.447, 8.355], [5.128, 2.271, 11.793], [8.209, 4.13, 6.746], [3.106, 8.949, 5.327], [6.915, 5.997, 12.668], [2.321, 6.103, 12.35], [7.582, 2.932, 11.007], [6.98, 0.45, 11.853], [8.014, 2.541, 6.978], [8.266, 6.064, 8.647], [8.265, 6.925, 12.52], [0.682, 6.831, 7.522], [0.907, 7.991, 6.443], [0.331, 10.234, 12.218], [7.358, 9.562, 11.122], [1.533, 2.036, 8.34], [10.173, 0.181, 10.753], [8.243, 2.182, 8.55], [1.548, 4.91, 10.254], [2.145, 10.183, 7.362], [6.48, 2.259, 6.57], [1.968, 9.917, 12.491], [10.131, 0.107, 7.792], [10.202, 5.732, 6.866], [6.549, 2.84, 16.151], [7.892, 6.78, 6.153], [8.597, 5.654, 7.097], [3.987, 2.076, 7.38], [8.492, 9.428, 5.914], [9.548, 4.341, 9.807], [1.623, 4.675, 11.877], [3.537, 6.586, 10.096], [9.862, 1.767, 10.602], [5.31, 1.259, 7.011], [0.48, 10.253, 5.356], [3.408, 1.917, 9.996], [3.064, 2.584, 8.578], [1.003, 10.376, 9.858], [6.494, 8.446, 17.603], [2.675, 5.5, 9.213], [3.272, 7.199, 11.604], [5.557, 6.429, 13.452], [2.025, 9.529, 14.059], [6.314, 0.414, 15.138], [1.901, 9.321, 21.86], [8.211, 8.86, 15.74], [3.282, 3.752, 14.471], [2.235, 5.535, 15.124], [8.9, 9.321, 21.858], [3.93, 6.314, 16.12], [1.585, 1.352, 19.496], [3.652, 8.995, 23.672], [0.301, 5.64, 19.84], [10.397, 2.476, 19.42], [2.514, 6.011, 17.652], [1.897, 1.349, 21.658], [8.846, 1.272, 19.468], [5.273, 0.288, 17.82], [3.934, 4.169, 16.335], [5.4, 4.07, 21.858], [5.587, 5.98, 17.279], [8.901, 4.073, 21.861], [7.372, 7.091, 16.406], [3.325, 8.174, 19.332], [3.65, 1.302, 23.612], [0.15, 6.554, 23.623], [3.652, 10.434, 22.142], [3.66, 5.432, 20.096], [7.151, 6.553, 23.618], [1.902, 4.073, 21.856], [0.047, 10.455, 20.033], [4.951, 3.192, 18.9], [3.622, 0.418, 19.888], [3.568, 9.628, 18.042], [0.153, 3.743, 23.671], [7.989, 5.177, 16.67], [5.4, 7.849, 23.248], [0.15, 10.436, 22.142], [7.113, 10.188, 16.867], [7.149, 3.743, 23.673], [8.79, 0.322, 17.684], [0.15, 8.997, 23.671], [8.898, 1.349, 21.661], [1.81, 0.015, 17.834], [5.508, 1.444, 19.52], [3.602, 8.318, 16.488], [7.341, 2.427, 18.81], [9.258, 5.365, 18.501], [6.325, 4.03, 17.788], [8.9, 7.849, 23.249], [8.902, 6.6, 21.664], [3.652, 6.553, 23.62], [5.4, 2.598, 23.248], [5.398, 1.348, 21.662], [0.15, 1.303, 23.614], [2.203, 6.511, 19.578], [7.149, 8.994, 23.672], [2.341, 2.779, 18.434], [5.398, 6.596, 21.664], [10.484, 4.527, 17.139], [8.901, 2.598, 23.247], [1.9, 7.85, 23.252], [7.114, 0.146, 20.065], [7.394, 5.119, 19.348], [0.151, 5.188, 22.149], [5.402, 9.32, 21.856], [3.652, 5.187, 22.147], [7.151, 1.302, 23.619], [1.916, 4.081, 17.095], [7.151, 5.185, 22.146], [1.899, 6.6, 21.667], [1.901, 2.598, 23.244], [7.152, 10.436, 22.145], [3.65, 3.744, 23.672], [9.023, 7.216, 17.893], [9.693, 4.457, 14.786], [1.659, 2.934, 15.375], [0.373, 4.297, 12.71], [4.349, 9.76, 14.855], [1.754, 0.733, 15.523], [9.656, 8.469, 19.556], [10.456, 9.361, 16.946], [4.505, 2.173, 14.458], [5.656, 7.107, 19.444], [5.844, 7.19, 14.878], [9.624, 9.244, 14.117], [1.322, 7.418, 14.486]]}, "structure_after_r2SCAN": {"cell_angstrom": [10.5, 10.5, 29.0], "elements": "Si O O O O Si Si O O O Si O Si O O Si Si O Si Si O O O O O O O Si O O Si O O O O O O O Si O Si Si O O Si O Si O O O O Si O O O O Si O O O Si O O Si O O Si O O Si Si Si O O O O Hf O O Hf Hf O O O O O Hf O O O O O Hf O O O Hf O O O O O O Hf O O Hf Hf Hf O O O O O Hf O O Hf Hf Hf O O Hf O O Hf O O O O Hf Hf O O Hf O Hf O Hf Hf O Hf Hf O O Sr O O Ag Ag Ag Ag O Sr O Ag Ag", "tags": "1111101001001000110101010100110100111100100110101001001000011110010110111121112112111211121211222122111121221212211111122222212121221122221222221111111111111", "positions_angstrom": [[6.218, 2.025, 14.812], [7.724, 8.509, 12.265], [2.474, 8.645, 11.575], [8.798, 6.655, 13.963], [4.562, 7.348, 12.442], [1.683, 9.349, 6.05], [9.484, 6.064, 9.713], [3.358, 4.165, 8.646], [4.925, 0.256, 5.807], [9.238, 6.641, 11.194], [9.61, 0.079, 6.234], [5.833, 0.377, 8.274], [3.536, 2.074, 11.535], [0.012, 7.313, 8.926], [5.95, 8.423, 5.478], [5.747, 9.278, 8.544], [8.817, 2.894, 9.939], [2.73, 3.41, 12.105], [7.364, 8.308, 6.322], [6.681, 2.074, 11.971], [2.105, 6.207, 7.893], [4.882, 4.827, 13.237], [8.967, 1.576, 6.056], [7.101, 2.5, 13.48], [4.511, 8.769, 7.599], [6.108, 9.112, 10.142], [7.072, 8.589, 7.905], [4.584, 9.181, 6.005], [8.833, 9.864, 10.401], [2.892, 0.744, 12.2], [1.116, 0.447, 8.355], [5.096, 2.287, 11.791], [8.209, 4.13, 6.746], [3.106, 8.949, 5.327], [6.899, 6.079, 12.266], [2.224, 6.088, 12.292], [7.531, 2.969, 10.932], [6.96, 0.487, 11.792], [8.014, 2.541, 6.978], [8.266, 6.064, 8.647], [8.245, 6.95, 12.474], [0.682, 6.831, 7.522], [0.907, 7.991, 6.443], [0.346, 10.279, 12.203], [7.369, 9.589, 11.106], [1.533, 2.036, 8.34], [10.167, 0.213, 10.743], [8.243, 2.182, 8.55], [1.511, 4.903, 10.204], [2.145, 10.183, 7.362], [6.48, 2.259, 6.57], [1.982, 9.923, 12.466], [10.131, 0.107, 7.792], [10.202, 5.732, 6.866], [6.784, 2.872, 16.039], [7.892, 6.78, 6.153], [8.597, 5.654, 7.097], [3.987, 2.076, 7.38], [8.492, 9.428, 5.914], [9.532, 4.36, 9.805], [1.553, 4.652, 11.831], [3.521, 6.588, 10.087], [9.849, 1.798, 10.611], [5.31, 1.259, 7.011], [0.48, 10.253, 5.356], [3.437, 1.872, 9.958], [3.064, 2.584, 8.578], [0.999, 10.393, 9.856], [6.763, 8.408, 17.29], [2.675, 5.5, 9.213], [3.2, 7.181, 11.592], [5.563, 6.257, 13.162], [2.047, 9.586, 14.038], [6.513, 0.433, 15.004], [2.098, 9.415, 21.678], [8.386, 8.912, 15.464], [3.551, 3.835, 14.341], [2.706, 5.756, 14.88], [9.097, 9.415, 21.677], [4.131, 6.481, 16.131], [1.753, 1.427, 19.326], [3.849, 9.089, 23.491], [0.487, 5.775, 19.646], [10.588, 2.546, 19.244], [2.611, 6.092, 17.493], [2.094, 1.442, 21.477], [9.049, 1.319, 19.28], [5.514, 0.309, 17.677], [4.18, 4.283, 16.166], [5.598, 4.163, 21.677], [5.786, 6.032, 17.211], [9.098, 4.167, 21.68], [7.619, 7.06, 16.015], [3.573, 8.257, 19.14], [3.847, 1.396, 23.431], [0.347, 6.648, 23.441], [3.849, 10.528, 21.96], [3.847, 5.532, 19.905], [7.348, 6.647, 23.436], [2.099, 4.167, 21.675], [0.24, 10.511, 19.849], [5.131, 3.242, 18.738], [3.816, 0.505, 19.71], [3.751, 9.759, 17.901], [0.35, 3.837, 23.49], [8.168, 5.186, 16.523], [5.597, 7.942, 23.067], [0.347, 10.53, 21.961], [7.34, 10.181, 16.697], [7.346, 3.837, 23.492], [9.009, 0.358, 17.496], [0.347, 9.09, 23.49], [9.095, 1.443, 21.48], [1.974, 0.091, 17.665], [5.725, 1.509, 19.35], [3.848, 8.489, 16.33], [7.542, 2.509, 18.683], [9.476, 5.463, 18.287], [6.516, 4.108, 17.669], [9.097, 7.943, 23.067], [9.099, 6.694, 21.483], [3.849, 6.647, 23.439], [5.597, 2.691, 23.066], [5.595, 1.442, 21.48], [0.347, 1.397, 23.433], [2.413, 6.635, 19.425], [7.346, 9.088, 23.491], [2.53, 2.806, 18.204], [5.595, 6.69, 21.483], [10.666, 4.54, 16.949], [9.098, 2.692, 23.066], [2.097, 7.944, 23.07], [7.33, 0.182, 19.882], [7.633, 5.231, 19.192], [0.348, 5.282, 21.968], [5.599, 9.413, 21.674], [3.849, 5.28, 21.965], [7.348, 1.396, 23.437], [2.103, 4.145, 16.928], [7.348, 5.279, 21.965], [2.096, 6.694, 21.486], [2.098, 2.692, 23.062], [7.349, 10.53, 21.963], [3.848, 3.838, 23.49], [9.331, 7.285, 17.553], [9.612, 4.193, 14.707], [1.814, 3.108, 15.175], [0.268, 4.299, 12.625], [4.451, 9.904, 14.626], [1.759, 0.901, 15.409], [9.741, 8.39, 19.526], [10.685, 9.217, 16.953], [4.633, 2.142, 14.491], [5.96, 7.272, 19.275], [5.864, 6.837, 14.679], [9.788, 9.474, 14.056], [1.367, 7.478, 14.605]]}, "run_times": ["melt and quench of 2 cells with the learned potential PET-MAD, 64 runs (157 atoms): 2,708 to 5,599 s each on 4 vCPUs (AMD EPYC, Intel Xeon).", "r²SCAN relaxation, 125 runs (157 atoms): 108 to 845 s each on 16 vCPUs (AMD EPYC, Intel Xeon).", "HSE06 single point, 4 runs (157 atoms): 424 to 968 s each on 16 vCPUs (AMD EPYC, Intel Xeon)."]}